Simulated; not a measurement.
{"formula": "Li6HgI8", "space_group": "Fm-3m", "property": "relaxed structure and formation energy", "method": {"name": "r²SCAN+rVV10", "program": "our DFT code"}, "notes": ["A learned potential took the relaxation's first steps, and DFT finished it. No distortion of lower symmetry was looked for, except any that an order of spins or orbitals brings, so the crystal may be unstable against one.", "The values with spin–orbit coupling rest on a further run, with no atom moved. All the others leave it out. In our tests on six compounds, our DFT code and VASP differed by 0.01 eV per atom on average in the coupling's effect on the formation energy.", "The hull is built from a list of measured and predicted phases of these elements, in the same method. Most of those were relaxed by a learned potential and then loosely by DFT, which in a few left the potential's cell as it was.", "A label such as I1 counts that element's sites, in the structure's order.", "The formation energy is relative to bcc Li, solid Hg and solid I₂.", "Our list of phases has no other structure of this formula, so none was compared.", "The gap of a halide in r²SCAN+rVV10 is typically 25 to 35% too narrow, by our tests.", "With spin–orbit coupling a gap in r²SCAN+rVV10 is usually too narrow, so it needn't be nearer the real one than the gap without."], "structure": {"cell": {"a": 11.969}, "sites": [["Li", "24d", 0, 0.25, 0.25], ["Hg", "4a", 0, 0, 0], ["I", "8c", 0.25, 0.25, 0.25], ["I", "24e", 0.252, 0, 0]], "relaxed_in": "r²SCAN+rVV10", "before_relaxation": {"source": "a calculated one from the Open Quantum Materials Database", "space_group": "Fm-3m", "cell": {"a": 11.973}, "sites": [["Li", "24d", 0, 0.25, 0.25], ["Hg", "4a", 0, 0, 0], ["I", "8c", 0.25, 0.25, 0.25], ["I", "24e", 0.2537, 0, 0]]}}, "values": {"formation_energy_eV_per_atom": -1.146, "energy_above_hull_meV_per_atom": 13, "cohesive_energy_eV_per_atom": 2.62, "band_gap_eV": 1.31, "gap_is_direct": true, "least_direct_gap_eV": 1.31, "density_g_per_cm3": 4.87, "volume_Å3_per_atom": 28.58, "magnetic_order": "none", "formation_energy_with_spin_orbit_eV_per_atom": -1.132, "band_gap_with_spin_orbit_eV": 1.21, "least_direct_gap_with_spin_orbit_eV": 1.21, "dimensions_of_bonding": 3, "is_polar": false, "nearest_neighbours_Å": {"Li–I": 2.99, "Hg–I": 3.02}, "neighbours": {"Li": "6 I at 2.99 Å [LiI₆ octahedron]", "Hg": "6 I at 3.02 Å [HgI₆ octahedron]", "I1": "6 Li at 2.99 Å", "I2": "4 Li at 2.99 Å and 1 Hg at 3.02 Å"}, "lowest_mixture_of_other_formulas": [{"formula": "LiI", "space_group": "Fm-3m", "share_of_atoms": 0.8, "formation_energy_eV_per_atom": -1.365, "structure_is_from": "the Materials Project"}, {"formula": "HgI2", "space_group": "Cmc2_1", "share_of_atoms": 0.2, "formation_energy_eV_per_atom": -0.332, "structure_is_from": "the Materials Project"}], "energy_above_that_mixture_meV_per_atom": 13}, "notes_on_the_results": {"notes": ["Through its 6 I, Li shares edges with 8 Li and 2 Hg, and corners with 6 Li (Li–I–Li 179 to 180°). Through its 6 I, Hg shares edges with 12 Li.", "No moments survive from a start with parallel spins.", "The band gap is direct, at Γ."], "on_the_method": {"known_error": "On compounds with a large volume per atom in our tests, it missed measured formation enthalpies by 0.06 eV per atom and volumes by 1.7% on average. Its competing phases and elements may have used any of our builds. Put on one zero, their energies agreed within 0.13 meV per atom in nine of ten, but about one magnetic run in fifty ended in another state."}}, "run_times": {"relaxation_and_ground_state": ["The learned potential PET-MAD, first guess at the structure, which DFT may not use (15 atoms): 12 s on 4 vCPUs (AMD EPYC).", "Our DFT code, r²SCAN+rVV10 single point, 3 runs (15 atoms): from 10 s (16 k-points) to 17 s (5×5×5 k-mesh) on 4 vCPUs (Intel Xeon), summing to 42 s.", "Our DFT code, r²SCAN+rVV10 relaxation (15 atoms, 3×3×3 k-mesh, 5 steps): 21 s on 4 vCPUs (Intel Xeon).", "Our DFT code, r²SCAN+rVV10 single point with band energies (15 atoms, 3×3×3 k-mesh, bands at 22 k-points): 8 s on 16 vCPUs (Intel Xeon).", "Our DFT code, r²SCAN+rVV10 single point with band energies (15 atoms, 3×3×3 k-mesh, bands at 2 k-points): 13 s on 4 vCPUs (Intel Xeon).", "Our DFT code, r²SCAN+rVV10+SOC single point with band energies, 2 runs (15 atoms, 16 k-points): 8 s (with a search for the band edges over many further k-points) and 13 s (bands at 8 k-points) on 16 vCPUs (Intel Xeon).", "Together these used 14 vCPU-minutes."]}}